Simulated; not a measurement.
{"formula": "Ge2SbS3", "space_group": "P2_1/m", "property": "band gap", "method": {"name": "HSE06, without phonons or spin–orbit coupling, but for the values that name the coupling", "program": "dft", "known_error": "In our tests HSE06 closed several narrow gaps, of up to 0.3 eV, and an optical one of 0.75 eV. A zero can also be false where the real crystal has a lower symmetry."}, "notes": ["The calculation keeps the crystal's symmetry, so it could miss a gap that needs orbitals or charges to order, or atoms to pair."], "structure": {"cell": {"a": 7.527, "b": 3.557, "c": 10.541, "beta": 89.38}, "sites": [["Ge", "2e", 0.0119, 0.25, 0.3651], ["Ge", "2e", 0.3509, 0.25, 0.0454], ["Sb", "2e", 0.2534, 0.25, 0.7843], ["S", "2e", 0.522, 0.25, 0.2599], ["S", "2e", 0.8292, 0.25, 0.8974], ["S", "2e", 0.8137, 0.25, 0.5449]], "relaxed_in": "r²SCAN+rVV10", "starting_structure": "a calculated one from the Alexandria database"}, "values": {"band_gap_eV": 0.0, "band_gap_with_spin_orbit_eV": 0.0}, "ground_state": {"method": "r²SCAN+rVV10", "program": "dft", "energy_above_hull_meV_per_atom": 120, "band_gap_eV": 0.0, "band_gap_with_spin_orbit_eV": 0.0, "magnetic_order": "none"}, "notes_on_the_results": {"notes": ["When HSE06 is made self-consistent with spin–orbit coupling, there is still no gap."]}, "run_times": {"this_property": ["HSE06 single point with band energies (12 atoms, 70 k-points, bands at 8 k-points): 4.2 min on 16 vCPUs (AMD EPYC).", "r²SCAN+SOC single point with band energies (12 atoms, 120 k-points, with a search for the band edges over many further k-points): 21 s on 16 vCPUs (AMD EPYC).", "HSE06+SOC single point with band energies (12 atoms, 70 k-points, bands at 2 k-points): 26 min on 32 vCPUs (AMD EPYC).", "r²SCAN single point (12 atoms, 30 k-points): 7 s on 4 vCPUs (AMD EPYC).", "r²SCAN single point (12 atoms, 330 k-points): 10 s on 16 vCPUs (AMD EPYC).", "r²SCAN single point with band energies (12 atoms, 162 k-points, bands at 241 k-points): 17 s on 16 vCPUs (AMD EPYC).", "Together these used 15 vCPU-hours."]}}